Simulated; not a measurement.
{"case": "In in place of Si at the interface of Al(001) on Si(001)", "method": "The results below are calculated by density functional theory, and not measured. Each follows the name of its functional. The learned potential PET-MAD relaxed 141 starting structures. From its lowest and displacements of the best, r²SCAN in our DFT code (PAW, 500 eV, Gaussian smearing of 0.1 eV) relaxed 20 to 0.02 eV/Å on a shifted 3×3 k-mesh, and gave the listed sites' values on 6×6. The slab has a dipole correction. Its two ends are held, at the distance that PET-MAD's relaxation or else the clean cell gave, unless r²SCAN's stress across it was over 0.3 GPa and so reset that. HSE06, also in our DFT code, ran on the whole cell at r²SCAN's structures. Its value is its difference from r²SCAN on 4×4, added to r²SCAN's. Taking that on 3×3 instead moves the energies and shifts that are given by up to 0.03 eV. For 4 of HSE06's sites our DFT code warned that a state with a gap or unpaired electrons might lie lower, which wasn't pursued. Band edges are the bulk crystal's in the same functional, placed in the cell by the potential at its atoms. For the lower density, only each region's lowest site, and any undistorted rival of a distorted one, were relaxed again by r²SCAN in a wider cell, with spin where they had it and values on 2×2. The meshes leave a change of under about 0.03 eV between the densities unresolved. A site has spin only where a moment is given. Nothing has spin–orbit coupling.", "check_against_measurements": "This method failed its check against measurements: r²SCAN missed 14 segregation and partition energies at silicides and germanides by 0.46 eV (root mean square), against 0.28 eV for guessing zero, though nearly all of those rest on one study each and about half weren't at equilibrium. Its shifts at the lowest site missed 22 measured changes in the effective barrier, mostly at unknown densities of dopant, by 0.26 eV, against 0.29 eV for guessing no change, and had the right sign for only 11 of the 15 that were 0.1 eV or more. No measurement tested the segregation energy from the semiconductor's interior, which site is lowest, the barriers themselves, or any value in HSE06 or at the lower density.", "numerical_checks": "In 24 cases at contacts, r²SCAN single points in VASP came within 0.08 eV of our DFT code's for one segregation energy each and any shift, and a finer k-mesh moved those by up to 0.04 eV. A longer search found no lower site for that energy but for a form of Se in Si that only a dense sheet can take. A slab thinner by a fifth moved four dopants' energies at one contact by up to 0.07 eV from the semiconductor's interior and 0.13 eV from the metal's.", "limits": "This is one ordered interface at 0 K, with one dopant atom in each cell. It has no steps, dislocations, vacancies, clusters or second phases, which can dominate a real sample, and nothing tests whether so much of the dopant would dissolve.", "interface": "Calculated figures here are r²SCAN's, unless another method is named. Al (fcc, space group Fm-3m, with a = 3.99 Å before straining) is laid with its (001) face on Si(001), and its [1 0 0] direction along the semiconductor's [1 1 0]. The semiconductor has r²SCAN's own lattice, and the contact is strained to fit it, by −3.6% both along that direction and across it. That leaves it under a mean compression of 4.2 GPa, which a relaxed film lacks. That stress raises a dopant's energy inside the contact by about 0.13 eV for each 5 Å³ that it adds, and does the opposite for one that shrinks the crystal. This orientation was picked because it fits a small cell, and needn't be the one in which a real film grows. The Si ends in a plane of 4 Si. The next plane has 4 Al, and the one over it 8 Al. The bonds from the semiconductor to the contact, up to 1.2 times the sum of the covalent radii, are 8 Si–Al of 2.47 Å. The slab has 28 Å of the semiconductor under 14 Å of the contact. The contact's far face is held on the strained crystal's sites, and is bare. Hydrogen closes every bond of the semiconductor's far face. The learned potential PET-MAD searched over where the contact begins and how the two lie, with single atoms of Al added or removed, and r²SCAN relaxed 10 of its lowest structures. The lowest of those was taken. Short anneals with that potential then found no lower arrangement of the same atoms. The search may have missed a lower structure, and kept only abrupt ones, so any mixing or further reaction of the two crystals is left out. The structure wasn't compared with a measured one.", "definitions": "The segregation energy is that of the cell with In on the lowest site found at the interface, less that with it on the lowest found in one side's interior, both in place of Si. It is negative where the dopant prefers the interface, which reaches from about 3.7 Å under the boundary to 3.8 Å over it. The boundary is the height at which Si, below, meets Al. The energies in sites count from that lowest site at the interface. Every cell is neutral and has one dopant, so in an interior too the dopants form a sheet. Its carriers can pass to the other side, 1 to 2 nm away, so that reference isn't a bulk crystal's at a set Fermi level. The shift is the doped cell's barrier for electrons less the clean cell's, from the electrostatic potential at the deep atoms of each side, so that it includes any band bending in the first 1 to 2 nm. The barrier for holes changes by as much the other way. A barrier lies between the Fermi level and a band edge of bulk Si, and is negative where the Fermi level is in that band. In was also tried in place of Al or as an interstitial, with DFT only where the potential put that near the lowest. Sites that replace different atoms are compared at the chemical potentials that the crystals Si and Al set.", "warnings": ["Some of these results are doubtful; see the notes after them."], "dopant_density_in_1e14_per_cm2": 1.69, "segregation_energy_eV": {"from the interior of Si": {"r2SCAN": -0.99, "HSE06": -1.19}}, "electron_barrier_shift_eV": {"r2SCAN": -0.02, "HSE06": -0.02}, "lowest_site_at_the_interface": {"relaxed_in": "r2SCAN", "place": "the first atomic layer of Si", "sort": "in place of Si", "height_over_the_boundary_A": -0.6, "neighbours": "2 Si at 2.55 Å and 3 Al at 2.75 to 3.15 Å", "replaces_atom": 81}, "barriers_eV": {"r2SCAN": {"clean": {"for electrons": 0.63, "for holes": 0.15}, "doped": {"for electrons": 0.61, "for holes": 0.17}}, "HSE06": {"clean": {"for electrons": 0.87, "for holes": 0.28}, "doped": {"for electrons": 0.85, "for holes": 0.3}}}, "at_a_lower_density_in_r2SCAN": {"dopant_density_in_1e14_per_cm2": 0.42, "segregation_energy_eV": {"from the interior of Si": -1.23}, "electron_barrier_shift_eV": 0.0, "neighbours_at_the_interface": "2 Si at 2.55 Å and 2 Al at 2.75 Å"}, "over_all_sorts_of_site_in_r2SCAN": {"lowest_sort": {"at the interface": "in place of Al", "inside Si": "in place of Si", "inside Al": "in place of Al"}, "segregation_energy_eV": {"from the interior of Si": -1.36, "from the interior of Al": -0.97}, "electron_barrier_shift_eV": -0.05}, "sites": [{"relaxed_in": "r2SCAN", "place": "the interior of Si", "sort": "in place of Si", "height_over_the_boundary_A": -15.7, "neighbours": "4 Si at 2.53 to 2.54 Å", "replaces_atom": 43, "counts_as_the_interface": false, "energy_eV": {"r2SCAN": 0.99, "HSE06": 1.19}}, {"relaxed_in": "r2SCAN", "place": "the sixth atomic layer of Si", "sort": "in place of Si", "height_over_the_boundary_A": -7.6, "neighbours": "4 Si at 2.53 to 2.54 Å", "replaces_atom": 49, "counts_as_the_interface": false, "energy_eV": {"r2SCAN": 0.98}}, {"relaxed_in": "r2SCAN", "place": "the third atomic layer of Si", "sort": "in place of Si", "height_over_the_boundary_A": -3.4, "neighbours": "4 Si at 2.53 to 2.59 Å", "replaces_atom": 79, "counts_as_the_interface": true, "energy_eV": {"r2SCAN": 0.7, "HSE06": 0.82}, "electron_barrier_shift_eV": {"r2SCAN": 0.0, "HSE06": 0.07}}, {"relaxed_in": "r2SCAN", "place": "the second atomic layer of Si", "sort": "in place of Si", "height_over_the_boundary_A": -1.8, "neighbours": "4 Si at 2.55 to 2.58 Å", "replaces_atom": 80, "counts_as_the_interface": true, "energy_eV": {"r2SCAN": 0.59}, "electron_barrier_shift_eV": {"r2SCAN": 0.03}}, {"relaxed_in": "r2SCAN", "place": "the first atomic layer of Si", "sort": "in place of Si", "height_over_the_boundary_A": -0.6, "neighbours": "2 Si at 2.55 Å and 3 Al at 2.75 to 3.15 Å", "replaces_atom": 81, "counts_as_the_interface": true, "energy_eV": {"r2SCAN": 0.0, "HSE06": 0.0}, "electron_barrier_shift_eV": {"r2SCAN": -0.02, "HSE06": -0.02}}, {"relaxed_in": "r2SCAN", "place": "the first atomic layer of Al", "sort": "in place of Al", "height_over_the_boundary_A": 0.7, "neighbours": "2 Si at 2.59 Å and 4 Al at 2.87 to 2.90 Å", "replaces_atom": 87, "counts_as_the_interface": true, "energy_eV": {"r2SCAN": -0.37, "HSE06": -0.34}, "electron_barrier_shift_eV": {"r2SCAN": -0.05, "HSE06": -0.07}}, {"relaxed_in": "r2SCAN", "place": "the interior of Al", "sort": "in place of Al", "height_over_the_boundary_A": 6.9, "neighbours": "12 Al at 2.79 to 2.95 Å", "replaces_atom": 122, "counts_as_the_interface": false, "energy_eV": {"r2SCAN": 0.6}}, {"relaxed_in": "r2SCAN", "place": "the interior of Al", "sort": "in place of Al", "height_over_the_boundary_A": 9.0, "neighbours": "12 Al at 2.78 to 2.93 Å", "replaces_atom": 118, "counts_as_the_interface": false, "energy_eV": {"r2SCAN": 0.62}}], "change_in_an_electrons_potential_energy": {"about": "In r²SCAN, with the dopant on that lowest site: the median over the other atoms in slices of 4 Å, against the deep atoms of Si.", "height_over_the_boundary_A": [-29, -25, -21, -18, -15, -11, -6, -2, 2, 6, 10, 14], "eV": [0.0, 0.0, 0.0, 0.0, 0.0, 0.0, 0.0, -0.02, 0.0, 0.02, 0.01, 0.02]}, "structures": {"about": "Cartesian positions in Å, both relaxed in r²SCAN. The doped one has the lowest site at the interface, and began from PET-MAD's relaxed structure. Atoms count from 1.", "cell": [[7.6993, 0.0, 0.0], [0.0, 7.6993, 0.0], [0.0, 0.0, 58.7949]], "boundary_z": 37.15, "held_atoms": [1, 2, 9, 10, 17, 18, 25, 26, 33, 34, 35, 36, 37, 38, 39, 40, 120, 121, 125, 126, 130, 131, 135, 136, 140, 141, 145, 146, 150, 151, 155, 156], "clean": ["Si 3.554 3.855 7.652", "Si 3.903 5.779 8.937", "Si 5.823 1.931 10.297", "Si 5.786 3.855 11.657", "Si 0.012 0.006 13.018", "Si 0.014 1.931 14.380", "Si 1.939 5.780 15.741", "Si 1.939 0.006 17.103", "Si 3.555 0.004 7.651", "Si 3.902 1.929 8.937", "Si 5.823 5.780 10.297", "Si 5.786 0.006 11.657", "Si 0.012 3.856 13.018", "Si 0.014 5.780 14.379", "Si 1.939 1.931 15.741", "Si 1.939 3.855 17.103", "Si 7.404 3.855 7.652", "Si 0.053 5.780 8.937", "Si 1.974 1.931 10.297", "Si 1.937 3.856 11.657", "Si 3.861 0.006 13.018", "Si 3.864 1.931 14.380", "Si 5.789 5.780 15.741", "Si 5.788 0.006 17.103", "Si 7.404 0.006 7.652", "Si 0.053 1.931 8.937", "Si 1.973 5.780 10.297", "Si 1.936 0.006 11.657", "Si 3.861 3.856 13.018", "Si 3.864 5.780 14.380", "Si 5.789 1.931 15.741", "Si 5.788 3.856 17.103", "H 2.081 3.857 7.451", "H 4.120 3.857 6.278", "H 2.081 0.005 7.449", "H 4.121 0.006 6.278", "H 0.270 3.855 6.278", "H 5.930 3.857 7.451", "H 5.930 0.009 7.452", "H 0.269 0.007 6.278", "Si 3.864 3.855 18.464", "Si 3.864 5.780 19.826", "Si 5.788 1.931 21.188", "Si 5.788 3.856 22.549", "Si 0.014 0.006 23.911", "Si 0.014 1.931 25.272", "Si 1.939 5.780 26.633", "Si 1.939 0.006 27.994", "Si 3.863 3.856 29.355", "Si 3.864 0.006 18.464", "Si 3.864 1.931 19.826", "Si 5.788 5.781 21.188", "Si 5.788 0.006 22.549", "Si 0.014 3.856 23.911", "Si 0.014 5.781 25.272", "Si 1.939 1.931 26.633", "Si 1.939 3.856 27.994", "Si 3.863 0.006 29.355", "Si 0.014 3.856 18.464", "Si 0.014 5.780 19.826", "Si 1.939 1.931 21.188", "Si 1.939 3.856 22.549", "Si 3.863 0.006 23.911", "Si 3.863 1.931 25.272", "Si 5.788 5.780 26.633", "Si 5.788 0.006 27.994", "Si 0.014 3.856 29.355", "Si 0.014 0.006 18.464", "Si 0.014 1.931 19.826", "Si 1.939 5.780 21.188", "Si 1.939 0.006 22.549", "Si 3.863 3.856 23.911", "Si 3.863 5.781 25.272", "Si 5.788 1.931 26.633", "Si 5.788 3.856 27.994", "Si 0.014 0.006 29.355", "Si 3.863 5.781 30.716", "Si 5.788 1.931 32.077", "Si 5.788 3.856 33.435", "Si 0.014 0.006 34.800", "Si 0.014 1.931 36.151", "Si 3.863 1.931 30.716", "Si 5.788 5.781 32.077", "Si 5.788 0.006 33.435", "Si 0.014 3.856 34.800", "Si 0.014 5.781 36.151", "Al 5.788 1.931 37.675", "Al 3.863 1.932 39.678", "Al 1.939 1.932 41.800", "Al 1.939 0.007 39.633", "Al 0.014 0.007 41.748", "Al 5.788 5.781 37.675", "Al 3.863 5.781 39.678", "Al 1.939 5.781 41.800", "Al 1.938 3.856 39.633", "Al 0.014 3.856 41.748", "Si 0.014 5.780 30.716", "Si 1.939 1.931 32.077", "Si 1.939 3.856 33.435", "Si 3.863 0.006 34.800", "Si 3.863 1.931 36.151", "Si 0.014 1.931 30.716", "Si 1.939 5.781 32.077", "Si 1.939 0.006 33.435", "Si 3.863 3.856 34.800", "Si 3.863 5.781 36.151", "Al 1.938 1.931 37.675", "Al 0.014 1.931 39.678", "Al 5.788 1.932 41.800", "Al 5.788 0.007 39.633", "Al 3.863 0.007 41.748", "Al 1.938 5.781 37.675", "Al 0.014 5.781 39.678", "Al 5.788 5.781 41.800", "Al 5.788 3.856 39.633", "Al 3.863 3.856 41.748", "Al 3.863 1.932 43.918", "Al 1.938 1.932 45.996", "Al 0.014 1.932 48.090", "Al 5.788 1.932 50.223", "Al 3.859 1.932 52.295", "Al 1.939 0.007 43.880", "Al 0.014 0.007 45.993", "Al 5.788 0.007 48.079", "Al 3.863 0.007 50.223", "Al 1.935 0.007 52.295", "Al 3.863 5.781 43.918", "Al 1.938 5.781 45.996", "Al 0.014 5.781 48.090", "Al 5.788 5.782 50.223", "Al 3.859 5.782 52.295", "Al 1.939 3.857 43.880", "Al 0.014 3.857 45.993", "Al 5.788 3.857 48.079", "Al 3.863 3.857 50.223", "Al 1.935 3.857 52.295", "Al 0.014 1.932 43.918", "Al 5.788 1.932 45.996", "Al 3.863 1.932 48.090", "Al 1.938 1.932 50.223", "Al 0.010 1.932 52.295", "Al 5.788 0.007 43.880", "Al 3.863 0.007 45.993", "Al 1.939 0.007 48.079", "Al 0.013 0.007 50.223", "Al 5.784 0.007 52.295", "Al 0.014 5.781 43.918", "Al 5.788 5.781 45.996", "Al 3.863 5.781 48.090", "Al 1.938 5.782 50.223", "Al 0.010 5.782 52.295", "Al 5.788 3.857 43.880", "Al 3.863 3.857 45.993", "Al 1.939 3.857 48.079", "Al 0.013 3.857 50.223", "Al 5.784 3.857 52.295"], "doped": ["Si 3.554 3.855 7.492", "Si 3.903 5.779 8.778", "Si 5.823 1.930 10.139", "Si 5.786 3.855 11.502", "Si 0.012 0.005 12.865", "Si 0.014 1.930 14.228", "Si 1.939 5.780 15.592", "Si 1.939 0.005 16.955", "Si 3.555 0.004 7.492", "Si 3.902 1.929 8.777", "Si 5.823 5.780 10.140", "Si 5.786 0.005 11.502", "Si 0.012 3.855 12.865", "Si 0.014 5.780 14.228", "Si 1.939 1.930 15.591", "Si 1.939 3.854 16.955", "Si 7.404 3.855 7.492", "Si 0.053 5.780 8.777", "Si 1.973 1.930 10.140", "Si 1.937 3.855 11.502", "Si 3.862 0.005 12.865", "Si 3.864 1.930 14.228", "Si 5.789 5.780 15.592", "Si 5.789 0.005 16.955", "Si 7.404 0.006 7.492", "Si 0.053 1.931 8.778", "Si 1.973 5.780 10.139", "Si 1.937 0.005 11.502", "Si 3.862 3.855 12.865", "Si 3.864 5.780 14.228", "Si 5.789 1.930 15.591", "Si 5.789 3.854 16.955", "H 2.081 3.857 7.291", "H 4.120 3.857 6.119", "H 2.081 0.005 7.290", "H 4.121 0.006 6.119", "H 0.270 3.855 6.119", "H 5.930 3.857 7.291", "H 5.930 0.009 7.292", "H 0.269 0.007 6.119", "Si 3.864 3.854 18.319", "Si 3.864 5.779 19.681", "Si 5.789 1.930 21.047", "Si 5.788 3.856 22.409", "Si 0.014 0.003 23.773", "Si 0.014 1.930 25.131", "Si 1.939 5.780 26.505", "Si 1.939 0.011 27.862", "Si 3.864 3.844 29.225", "Si 3.864 0.005 18.319", "Si 3.864 1.930 19.683", "Si 5.788 5.779 21.044", "Si 5.788 0.003 22.409", "Si 0.014 3.857 23.773", "Si 0.014 5.779 25.141", "Si 1.938 1.930 26.493", "Si 1.939 3.849 27.862", "Si 3.863 0.015 29.226", "Si 0.014 3.854 18.319", "Si 0.014 5.779 19.681", "Si 1.939 1.930 21.047", "Si 1.939 3.856 22.409", "Si 3.864 0.003 23.773", "Si 3.864 1.930 25.133", "Si 5.788 5.780 26.505", "Si 5.788 0.011 27.863", "Si 0.014 3.848 29.226", "Si 0.014 0.005 18.319", "Si 0.014 1.930 19.683", "Si 1.939 5.779 21.044", "Si 1.939 0.004 22.409", "Si 3.864 3.856 23.773", "Si 3.863 5.780 25.140", "Si 5.789 1.930 26.493", "Si 5.788 3.849 27.862", "Si 0.014 0.012 29.226", "Si 3.864 5.779 30.566", "Si 5.793 1.930 31.977", "Si 5.800 3.878 33.314", "Si 0.014 -0.099 34.683", "In 0.013 1.926 36.232", "Si 3.863 1.930 30.611", "Si 5.784 5.779 31.926", "Si 5.799 -0.019 33.314", "Si 0.014 3.954 34.685", "Si 0.013 5.778 36.102", "Al 5.447 1.925 37.794", "Al 3.863 1.930 39.898", "Al 1.914 1.930 41.812", "Al 1.948 -0.009 39.653", "Al 0.014 0.015 41.700", "Al 5.781 5.784 37.643", "Al 3.863 5.780 39.691", "Al 1.921 5.780 41.801", "Al 1.949 3.870 39.654", "Al 0.013 3.845 41.698", "Si 0.014 5.779 30.575", "Si 1.933 1.930 31.977", "Si 1.927 3.878 33.315", "Si 3.863 -0.050 34.664", "Si 3.863 1.931 35.906", "Si 0.014 1.930 30.602", "Si 1.944 5.779 31.926", "Si 1.927 -0.018 33.314", "Si 3.864 3.912 34.664", "Si 3.863 5.781 36.100", "Al 2.278 1.930 37.793", "Al 0.013 1.931 39.378", "Al 5.812 1.930 41.812", "Al 5.778 -0.010 39.656", "Al 3.862 -0.022 41.806", "Al 1.944 5.780 37.643", "Al 0.013 5.779 39.636", "Al 5.805 5.780 41.802", "Al 5.776 3.870 39.652", "Al 3.863 3.882 41.806", "Al 3.863 1.931 43.915", "Al 1.937 1.931 46.003", "Al 0.014 1.931 48.101", "Al 5.788 1.932 50.223", "Al 3.859 1.932 52.295", "Al 1.931 0.008 43.886", "Al 0.013 0.008 45.998", "Al 5.792 0.004 48.083", "Al 3.863 0.007 50.223", "Al 1.935 0.007 52.295", "Al 3.863 5.780 43.932", "Al 1.933 5.781 45.996", "Al 0.014 5.781 48.091", "Al 5.788 5.782 50.223", "Al 3.859 5.782 52.295", "Al 1.931 3.854 43.886", "Al 0.013 3.854 45.998", "Al 5.791 3.858 48.083", "Al 3.863 3.857 50.223", "Al 1.935 3.857 52.295", "Al 0.013 1.931 43.900", "Al 5.789 1.931 46.003", "Al 3.863 1.931 48.092", "Al 1.938 1.932 50.223", "Al 0.010 1.932 52.295", "Al 5.795 0.007 43.886", "Al 3.863 0.008 45.995", "Al 1.935 0.004 48.083", "Al 0.013 0.007 50.223", "Al 5.784 0.007 52.295", "Al 0.013 5.780 43.905", "Al 5.792 5.781 45.996", "Al 3.863 5.781 48.082", "Al 1.938 5.782 50.223", "Al 0.010 5.782 52.295", "Al 5.795 3.854 43.886", "Al 3.863 3.855 45.994", "Al 1.935 3.858 48.083", "Al 0.013 3.857 50.223", "Al 5.784 3.857 52.295"]}, "notes_on_the_results": {"warnings": ["At the interface r²SCAN puts In 0.37 eV lower in place of Al, so the main values aren't those of its lowest site.", "In r²SCAN the fit leaves Al under a mean pressure of 4.2 GPa, which can move a misfitting dopant's energy there by tenths of an eV from a relaxed film's.", "In r²SCAN the segregation energy from Si changes by −0.24 eV at the lower density, so the main value isn't a lone dopant's."]}, "run_times": ["r²SCAN relaxation in our DFT code, 26 runs (156 to 157 atoms): 67 to 294 s each on 16 vCPUs (AMD EPYC).", "search of the dopant's sites with the learned potential PET-MAD (156 atoms): 385 s on 16 vCPUs (AMD EPYC).", "r²SCAN single point in our DFT code, 24 runs (1 to 156 atoms): 3 to 285 s each on 16 vCPUs (AMD EPYC).", "r²SCAN single point in our DFT code, 4 runs (156 to 624 atoms): 280 to 369 s each on 32 vCPUs (AMD EPYC).", "HSE06 single point in our DFT code, 9 runs (156 atoms): 162 to 254 s each on 32 vCPUs (AMD EPYC).", "HSE06 single point in our DFT code, 2 runs (2 to 156 atoms): 7 to 255 s each on 16 vCPUs (AMD EPYC).", "HSE06 single point in our DFT code (1 atoms): 18 s on 16 vCPUs (AMD EPYC).", "r²SCAN relaxation in our DFT code, 7 runs (624 atoms): 346 to 665 s each on 60 vCPUs (Intel Xeon).", "r²SCAN band edges of a bulk crystal in our DFT code, 2 runs (2 atoms): 5 s each on 16 vCPUs (AMD EPYC).", "HSE06 band edges of a bulk crystal in our DFT code (2 atoms): 7 s on 16 vCPUs (AMD EPYC)."]}